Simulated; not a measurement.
{"formula": "Dy2Hf2Mo7O28", "space_group": "C2/c", "property": "band gap", "method": {"name": "HSE06, without phonons or spin–orbit coupling, but for the values that name the coupling", "program": "our DFT code"}, "notes": ["HSE06's band edges were sought on its k-mesh, at points where the ground state's bands lie at or near their edges, and where its own levels pointed to a narrower gap. So a place that symmetry doesn't fix is usually taken from those bands, and is only rough.", "Real 4f levels can lie within the gap, and absorb light below it.", "Coordinates of k are in the reciprocal axes of the conventional cell.", "The remaining notes are on the crystal's structure and ground state.", "Dy is calculated as trivalent, with its 4f electrons held in the core, so their moment and levels are left out. Its PAW file is pslibrary's, regenerated with an added f projector that was set by agreement with VASP.", "The ground state's values with spin–orbit coupling are our DFT code's without it, plus the changes that VASP finds in r²SCAN, since our DFT code can't add it with our PAW files that hold 4f electrons in the core."], "values": {"band_gap_eV": 4.68, "gap_type": "indirect", "valence_top_at": "zone-boundary point k = (1, 0, 0)", "conduction_bottom_at": "near k = (0.83, 0.28, −0.42)", "least_direct_gap_eV": 4.71, "least_direct_gap_at": "near k = (0.78, 0.3, −0.29)", "band_gap_with_spin_orbit_eV": 4.67, "least_direct_gap_with_spin_orbit_eV": 4.7}, "structure": {"cell": {"a": 20.757, "b": 9.854, "c": 13.82, "beta": 112.87}, "sites": [["Dy", "8f", 0.1369, 0.0106, 0.4348], ["Hf", "8f", 0.1156, 0.4649, 0.6852], ["Mo", "4e", 0, 0.2917, 0.25], ["Mo", "8f", 0.0605, 0.131, 0.6463], ["Mo", "8f", 0.1594, 0.3837, 0.9769], ["Mo", "8f", 0.2435, 0.2614, 0.3286], ["O", "8f", 0.0202, 0.0522, 0.8927], ["O", "8f", 0.0415, 0.3955, 0.184], ["O", "8f", 0.0451, 0.3131, 0.6244], ["O", "8f", 0.0621, 0.1919, 0.3437], ["O", "8f", 0.1065, 0.1011, 0.7803], ["O", "8f", 0.1075, 0.0626, 0.5764], ["O", "8f", 0.1164, 0.4902, 0.0399], ["O", "8f", 0.1276, 0.4268, 0.8403], ["O", "8f", 0.1435, 0.2139, 0.9948], ["O", "8f", 0.1874, 0.1355, 0.335], ["O", "8f", 0.1944, 0.3884, 0.2365], ["O", "8f", 0.1911, 0.3146, 0.7097], ["O", "8f", 0.2178, 0.1635, 0.5487], ["O", "8f", 0.2485, 0.4146, 0.0317]], "relaxed_in": "r²SCAN", "starting_structure": "a measured one from the Crystallography Open Database"}, "ground_state": {"method": "r²SCAN", "program": "our DFT code", "energy_above_hull_meV_per_atom": 0, "band_gap_eV": 3.63, "band_gap_with_spin_orbit_eV": 3.62, "magnetic_order_without_4f_moments": "none"}, "notes_on_the_results": {"notes": ["At their nearest, the two edges' k-points lie 0.29 Å⁻¹ apart.", "The gap with spin–orbit coupling is HSE06's, less the 0.01 eV that the coupling takes from the gap in VASP's r²SCAN on this structure. That is only an estimate. The least direct gap with it is estimated in the same way. The coupling can't be added in our DFT code, since our PAW files with 4f electrons in the core are only scalar-relativistic."], "on_the_method": {"known_error": "In our tests on 35 oxides of early transition metals to which it gave over 4 eV, HSE06's gap was always wider than the measured one, mostly an edge of absorption, by 1.0 eV on average."}}, "run_times": {"this_property": ["Our DFT code, HSE06 single point with band energies (78 atoms, 4 k-points, bands at 5 k-points): 23 min on 32 vCPUs (Intel Xeon)."]}}